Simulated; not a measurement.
{"material": "amorphous Hf₀.₇Ta₀.₃O₂.₁₅ on GaN", "family": "amorphous insulators on GaN and silicon carbide", "design": {"channel": "GaN", "host": "Hf", "guest": "Ta", "share": 0.3, "nitrogen": 0}, "what": "one periodic stack of amorphous Hf₀.₇Ta₀.₃O₂.₁₅ and GaN(0001), with two interfaces", "formula": "Ga120Hf23Ta10H18N120O80", "method": "Quenched from the melt with the learned potential PET-MAD, and partly relaxed in r²SCAN with the channel's inner planes held. The barriers use this stack's line-up, HSE06 edges for the channel, and dielectric-dependent PBE0 edges for the vibrating glass. The channel is two mirrored halves, whose backs are capped with hydrogen and face each other across a gap.", "check_against_measurements": {"summary": "Barriers for holes were compared with 18 photoemission values from three groups, mostly of simple oxides on GaN. A change of insulator within one group's values was 0.63 eV off, against 1.03 eV for predicting no change, but among the metal oxides alone it was hardly better than predicting no change. Barriers for electrons failed the same check (1.6 eV off, no better than no change), and oxynitrides, the interface's own dipole and the other properties are unchecked.", "properties": {"barrier for holes": {"bar": "missed, with an error in a change of 0.63 eV, where 0.5 was allowed and predicting no change gives 1.03", "least_change_taken_as_resolved": "0.65 eV"}}, "failed": {"barrier for electrons": "an error in a change of 1.63 eV, against a bar of 0.50 and 1.60 for predicting no change"}}, "known_limit": "Against 12 measured cases on GaN and SiC, ten of this method's conduction edges were within about 0.8 eV, as often high as low. MgO's was about 3 eV too low, and that of an oxide of Al and Ti 1.5 eV too high. So a change in the barrier for electrons between insulators was no better than predicting none.", "caveats": ["By our own rule, a cell is partly crystallised if its cations' strongest Bragg peak is over half a perfect crystal's. Glassy ones have 0.15 to 0.4 of it, and some lie between.", "The hybrid's gaps of these glasses can miss those of real films by about 2 eV either way. Silica's is 9.9 eV against a measured 8.9 (Afanas'ev and Stesmans, 2000), and MgO's barriers on GaN are 2.3 eV for holes and 0.1 for electrons, against a measured 1.2 and 2.8 (Supardan and colleagues, 2019)."], "against_photoemission": "This very pair wasn't compared. In the check's HfO₂ on GaN, the barrier for holes is 0.31 eV above the median of 2 series of measurements (whose values span 1.3 eV). This design may miss by another amount.", "quench_ps": 13.8, "partly_crystallised": false, "strongest_bragg_peak_of_the_cations": 0.246, "barriers_ev": {"electrons": 1.22, "holes": 1.377}, "r2scan_gap_at_one_k_point_ev": 2.358, "largest_force_left_ev_angstrom": 0.117, "structure_from_learned_potential": {"lattice_angstrom": [[9.567, 5.524, 0.0], [-9.567, 5.524, 0.0], [0.0, 0.0, 45.256]], "sites_fractional": [["Ga", 0.9957, 0.5038, 0.621], ["Ga", 0.1582, 0.8347, 0.6202], ["Ga", 0.9968, 0.0017, 0.6158], ["Ga", 0.1654, 0.3405, 0.6191], ["Ga", 0.3276, 0.6696, 0.6207], ["Ga", 0.3354, 0.1703, 0.6179], ["Ga", 0.4984, 0.5065, 0.6195], ["Ga", 0.6663, 0.8356, 0.62], ["Ga", 0.4934, 0.9937, 0.62], ["Ga", 0.6611, 0.3262, 0.6208], ["Ga", 0.8387, 0.6718, 0.6199], ["Ga", 0.8274, 0.168, 0.6204], ["N", 0.1616, 0.6681, 0.6062], ["N", 0.3325, 0.0024, 0.6054], ["N", 0.1678, 0.1738, 0.6054], ["N", 0.3316, 0.5053, 0.6057], ["N", 0.4965, 0.8294, 0.6057], ["N", 0.5028, 0.3401, 0.6061], ["N", 0.6691, 0.6686, 0.6065], ["N", 0.8296, 0.0051, 0.605], ["N", 0.6604, 0.1627, 0.6058], ["N", 0.8258, 0.4951, 0.6067], ["N", 0.0008, 0.8396, 0.6029], ["N", 0.9957, 0.3351, 0.6065], ["Ga", 0.1659, 0.6668, 0.563], ["Ga", 0.3333, 0.9999, 0.5626], ["Ga", 0.1671, 0.168, 0.5622], ["Ga", 0.3332, 0.5011, 0.5625], ["Ga", 0.4995, 0.8326, 0.5627], ["Ga", 0.5014, 0.3347, 0.5627], ["Ga", 0.6676, 0.6671, 0.563], ["Ga", 0.8322, 0.0008, 0.5622], ["Ga", 0.6658, 0.1661, 0.5627], ["Ga", 0.8323, 0.499, 0.5632], ["Ga", 0.0008, 0.8337, 0.5613], ["Ga", 0.999, 0.3334, 0.563], ["N", 0.0, 0.5, 0.5484], ["N", 0.1667, 0.8333, 0.5484], ["N", 0.0, 0.0, 0.5484], ["N", 0.1667, 0.3333, 0.5484], ["N", 0.3333, 0.6667, 0.5484], ["N", 0.3333, 0.1667, 0.5484], ["N", 0.5, 0.5, 0.5484], ["N", 0.6667, 0.8333, 0.5484], ["N", 0.5, 0.0, 0.5484], ["N", 0.6667, 0.3333, 0.5484], ["N", 0.8333, 0.6667, 0.5484], ["N", 0.8333, 0.1667, 0.5484], ["Ga", 0.0, 0.5, 0.5052], ["Ga", 0.1667, 0.8333, 0.5052], ["Ga", 0.0, 0.0, 0.5052], ["Ga", 0.1667, 0.3333, 0.5052], ["Ga", 0.3333, 0.6667, 0.5052], ["Ga", 0.3333, 0.1667, 0.5052], ["Ga", 0.5, 0.5, 0.5052], ["Ga", 0.6667, 0.8333, 0.5052], ["Ga", 0.5, 0.0, 0.5052], ["Ga", 0.6667, 0.3333, 0.5052], ["Ga", 0.8333, 0.6667, 0.5052], ["Ga", 0.8333, 0.1667, 0.5052], ["N", 0.1667, 0.6667, 0.4911], ["N", 0.3333, 1.0, 0.4911], ["N", 0.1667, 0.1667, 0.4911], ["N", 0.3333, 0.5, 0.4911], ["N", 0.5, 0.8333, 0.4911], ["N", 0.5, 0.3333, 0.4911], ["N", 0.6667, 0.6667, 0.4911], ["N", 0.8333, 1.0, 0.4911], ["N", 0.6667, 0.1667, 0.4911], ["N", 0.8333, 0.5, 0.4911], ["N", 0.0, 0.8333, 0.4911], ["N", 1.0, 0.3333, 0.4911], ["Ga", 0.1667, 0.6667, 0.4478], ["Ga", 0.3333, 1.0, 0.4478], ["Ga", 0.1667, 0.1667, 0.4478], ["Ga", 0.3333, 0.5, 0.4478], ["Ga", 0.5, 0.8333, 0.4478], ["Ga", 0.5, 0.3333, 0.4478], ["Ga", 0.6667, 0.6667, 0.4478], ["Ga", 0.8333, 1.0, 0.4478], ["Ga", 0.6667, 0.1667, 0.4478], ["Ga", 0.8333, 0.5, 0.4478], ["Ga", 0.0, 0.8333, 0.4478], ["Ga", 1.0, 0.3333, 0.4478], ["N", 0.0, 0.5, 0.4337], ["N", 0.1667, 0.8333, 0.4337], ["N", 0.0, 0.0, 0.4337], ["N", 0.1667, 0.3333, 0.4337], ["N", 0.3333, 0.6667, 0.4337], ["N", 0.3333, 0.1667, 0.4337], ["N", 0.5, 0.5, 0.4337], ["N", 0.6667, 0.8333, 0.4337], ["N", 0.5, 0.0, 0.4337], ["N", 0.6667, 0.3333, 0.4337], ["N", 0.8333, 0.6667, 0.4337], ["N", 0.8333, 0.1667, 0.4337], ["Ga", 0.0, 0.5, 0.3904], ["Ga", 0.1667, 0.8333, 0.3904], ["Ga", 0.0, 0.0, 0.3904], ["Ga", 0.1667, 0.3333, 0.3904], ["Ga", 0.3333, 0.6667, 0.3904], ["Ga", 0.3333, 0.1667, 0.3904], ["Ga", 0.5, 0.5, 0.3904], ["Ga", 0.6667, 0.8333, 0.3904], ["Ga", 0.5, 0.0, 0.3904], ["Ga", 0.6667, 0.3333, 0.3904], ["Ga", 0.8333, 0.6667, 0.3904], ["Ga", 0.8333, 0.1667, 0.3904], ["N", 0.1667, 0.6667, 0.3763], ["N", 0.3333, 1.0, 0.3763], ["N", 0.1667, 0.1667, 0.3763], ["N", 0.3333, 0.5, 0.3763], ["N", 0.5, 0.8333, 0.3763], ["N", 0.5, 0.3333, 0.3763], ["N", 0.6667, 0.6667, 0.3763], ["N", 0.8333, 1.0, 0.3763], ["N", 0.6667, 0.1667, 0.3763], ["N", 0.8333, 0.5, 0.3763], ["N", 0.0, 0.8333, 0.3763], ["N", 1.0, 0.3333, 0.3763], ["H", 0.3333, 1.0, 0.3537], ["H", 0.1667, 0.1667, 0.3537], ["H", 0.3333, 0.5, 0.3537], ["H", 0.5, 0.8333, 0.3537], ["H", 0.6667, 0.6667, 0.3537], ["H", 0.6667, 0.1667, 0.3537], ["H", 0.8333, 0.5, 0.3537], ["H", 0.0, 0.8333, 0.3537], ["H", 1.0, 0.3333, 0.3537], ["Ga", 0.9948, 0.4972, 0.9994], ["Ga", 0.1667, 0.833, 0.9994], ["Ga", 0.0094, 0.0077, 0.0007], ["Ga", 0.176, 0.3412, 0.9995], ["Ga", 0.3328, 0.6682, 0.0012], ["Ga", 0.333, 0.1665, 0.0013], ["Ga", 0.5068, 0.5065, 0.9998], ["Ga", 0.6718, 0.8332, 0.9996], ["Ga", 0.4985, 0.9975, 0.9988], ["Ga", 0.6639, 0.3303, 0.0001], ["Ga", 0.8378, 0.6691, 0.003], ["Ga", 0.8359, 0.1696, 0.9984], ["N", 0.1632, 0.6643, 0.0139], ["N", 0.3334, 0.9993, 0.0144], ["N", 0.1719, 0.1742, 0.0151], ["N", 0.3399, 0.5061, 0.0144], ["N", 0.5033, 0.8342, 0.0134], ["N", 0.5, 0.3361, 0.0136], ["N", 0.6694, 0.669, 0.0154], ["N", 0.8378, 0.0033, 0.0136], ["N", 0.6667, 0.1639, 0.0136], ["N", 0.8294, 0.4961, 0.0153], ["N", 0.0064, 0.8401, 0.0146], ["N", 0.0048, 0.3336, 0.0132], ["Ga", 0.1656, 0.666, 0.0571], ["Ga", 0.3334, 0.9996, 0.0572], ["Ga", 0.1673, 0.1679, 0.0577], ["Ga", 0.3343, 0.5006, 0.0574], ["Ga", 0.5011, 0.8339, 0.0569], ["Ga", 0.5004, 0.3343, 0.0571], ["Ga", 0.6665, 0.667, 0.0578], ["Ga", 0.8339, 0.0008, 0.0568], ["Ga", 0.6669, 0.166, 0.0568], ["Ga", 0.8327, 0.4988, 0.0577], ["Ga", 0.0017, 0.8349, 0.0575], ["Ga", 0.0006, 0.333, 0.0566], ["N", 0.0, 0.5, 0.0715], ["N", 0.1667, 0.8333, 0.0715], ["N", 0.0, 0.0, 0.0715], ["N", 0.1667, 0.3333, 0.0715], ["N", 0.3333, 0.6667, 0.0715], ["N", 0.3333, 0.1667, 0.0715], ["N", 0.5, 0.5, 0.0715], ["N", 0.6667, 0.8333, 0.0715], ["N", 0.5, 0.0, 0.0715], ["N", 0.6667, 0.3333, 0.0715], ["N", 0.8333, 0.6667, 0.0715], ["N", 0.8333, 0.1667, 0.0715], ["Ga", 0.0, 0.5, 0.1148], ["Ga", 0.1667, 0.8333, 0.1148], ["Ga", 0.0, 0.0, 0.1148], ["Ga", 0.1667, 0.3333, 0.1148], ["Ga", 0.3333, 0.6667, 0.1148], ["Ga", 0.3333, 0.1667, 0.1148], ["Ga", 0.5, 0.5, 0.1148], ["Ga", 0.6667, 0.8333, 0.1148], ["Ga", 0.5, 0.0, 0.1148], ["Ga", 0.6667, 0.3333, 0.1148], ["Ga", 0.8333, 0.6667, 0.1148], ["Ga", 0.8333, 0.1667, 0.1148], ["N", 0.1667, 0.6667, 0.1289], ["N", 0.3333, 1.0, 0.1289], ["N", 0.1667, 0.1667, 0.1289], ["N", 0.3333, 0.5, 0.1289], ["N", 0.5, 0.8333, 0.1289], ["N", 0.5, 0.3333, 0.1289], ["N", 0.6667, 0.6667, 0.1289], ["N", 0.8333, 1.0, 0.1289], ["N", 0.6667, 0.1667, 0.1289], ["N", 0.8333, 0.5, 0.1289], ["N", 0.0, 0.8333, 0.1289], ["N", 1.0, 0.3333, 0.1289], ["Ga", 0.1667, 0.6667, 0.1722], ["Ga", 0.3333, 1.0, 0.1722], ["Ga", 0.1667, 0.1667, 0.1722], ["Ga", 0.3333, 0.5, 0.1722], ["Ga", 0.5, 0.8333, 0.1722], ["Ga", 0.5, 0.3333, 0.1722], ["Ga", 0.6667, 0.6667, 0.1722], ["Ga", 0.8333, 1.0, 0.1722], ["Ga", 0.6667, 0.1667, 0.1722], ["Ga", 0.8333, 0.5, 0.1722], ["Ga", 0.0, 0.8333, 0.1722], ["Ga", 1.0, 0.3333, 0.1722], ["N", 0.0, 0.5, 0.1863], ["N", 0.1667, 0.8333, 0.1863], ["N", 0.0, 0.0, 0.1863], ["N", 0.1667, 0.3333, 0.1863], ["N", 0.3333, 0.6667, 0.1863], ["N", 0.3333, 0.1667, 0.1863], ["N", 0.5, 0.5, 0.1863], ["N", 0.6667, 0.8333, 0.1863], ["N", 0.5, 0.0, 0.1863], ["N", 0.6667, 0.3333, 0.1863], ["N", 0.8333, 0.6667, 0.1863], ["N", 0.8333, 0.1667, 0.1863], ["Ga", 0.0, 0.5, 0.2296], ["Ga", 0.1667, 0.8333, 0.2296], ["Ga", 0.0, 0.0, 0.2296], ["Ga", 0.1667, 0.3333, 0.2296], ["Ga", 0.3333, 0.6667, 0.2296], ["Ga", 0.3333, 0.1667, 0.2296], ["Ga", 0.5, 0.5, 0.2296], ["Ga", 0.6667, 0.8333, 0.2296], ["Ga", 0.5, 0.0, 0.2296], ["Ga", 0.6667, 0.3333, 0.2296], ["Ga", 0.8333, 0.6667, 0.2296], ["Ga", 0.8333, 0.1667, 0.2296], ["N", 0.1667, 0.6667, 0.2437], ["N", 0.3333, 1.0, 0.2437], ["N", 0.1667, 0.1667, 0.2437], ["N", 0.3333, 0.5, 0.2437], ["N", 0.5, 0.8333, 0.2437], ["N", 0.5, 0.3333, 0.2437], ["N", 0.6667, 0.6667, 0.2437], ["N", 0.8333, 1.0, 0.2437], ["N", 0.6667, 0.1667, 0.2437], ["N", 0.8333, 0.5, 0.2437], ["N", 0.0, 0.8333, 0.2437], ["N", 1.0, 0.3333, 0.2437], ["H", 0.3333, 1.0, 0.2662], ["H", 0.1667, 0.1667, 0.2662], ["H", 0.3333, 0.5, 0.2662], ["H", 0.5, 0.8333, 0.2662], ["H", 0.6667, 0.6667, 0.2662], ["H", 0.6667, 0.1667, 0.2662], ["H", 0.8333, 0.5, 0.2662], ["H", 0.0, 0.8333, 0.2662], ["H", 1.0, 0.3333, 0.2662], ["O", 0.8096, 0.1856, 0.6623], ["O", 0.7375, 0.0422, 0.7998], ["O", 0.7162, 0.008, 0.7092], ["O", 0.161, 0.354, 0.6612], ["O", 0.6175, 0.8007, 0.8594], ["O", 0.5364, 0.9142, 0.7598], ["Ta", 0.5232, 0.3652, 0.6804], ["Hf", 0.4642, 0.1362, 0.9339], ["O", 0.733, 0.1229, 0.8597], ["Hf", 0.3972, 0.3576, 0.7479], ["O", 0.8644, 0.4056, 0.7118], ["O", 0.7035, 0.8357, 0.9595], ["Hf", 0.8538, 0.0025, 0.9397], ["O", 0.1483, 0.0271, 0.7077], ["O", 0.6302, 0.1579, 0.9098], ["O", 0.0209, 0.8172, 0.7568], ["O", 0.5982, 0.2527, 0.6623], ["Hf", 0.728, 0.6269, 0.9317], ["O", 0.6422, 0.4753, 0.8373], ["Ta", 0.8033, 0.8536, 0.8706], ["O", 0.3298, 0.3275, 0.704], ["O", 0.4075, 0.5252, 0.8475], ["O", 0.8419, 0.8173, 0.9099], ["Hf", 0.8052, 0.3439, 0.9325], ["O", 0.759, 0.4817, 0.9154], ["Hf", 0.848, 0.5991, 0.8225], ["O", 0.0705, 0.3598, 0.8539], ["O", 0.3287, 0.6659, 0.9594], ["O", 0.6996, 0.8432, 0.6592], ["O", 0.486, 0.925, 0.8472], ["Hf", 0.749, 0.3889, 0.7477], ["O", 0.5341, 0.5409, 0.9582], ["O", 0.7877, 0.5794, 0.7331], ["O", 0.9127, 0.976, 0.7514], ["O", 0.3794, 0.2361, 0.907], ["O", 0.943, 0.5396, 0.8545], ["O", 0.8509, 0.7417, 0.8501], ["O", 0.8634, 0.7917, 0.7057], ["O", 0.2368, 0.3737, 0.9593], ["O", 0.1465, 0.5611, 0.7735], ["Ta", 0.429, 0.7, 0.8405], ["Hf", 0.4406, 0.0271, 0.756], ["O", 0.2303, 0.8639, 0.6577], ["O", 0.3963, 0.2551, 0.8421], ["O", 0.485, 0.5587, 0.7246], ["Ta", 0.2905, 0.7882, 0.9326], ["O", 0.9409, 0.3576, 0.8997], ["Hf", 0.1132, 0.3788, 0.7574], ["O", 0.9441, 0.7141, 0.6533], ["O", 0.0294, 0.1489, 0.9095], ["O", 0.5583, 0.3385, 0.72], ["O", 0.9109, 0.2441, 0.7576], ["O", 0.789, 0.6902, 0.7897], ["Hf", 0.6184, 0.1018, 0.6887], ["Ta", 0.5432, 0.3064, 0.816], ["O", 0.4558, 0.9733, 0.9587], ["Ta", 0.091, 0.6965, 0.7757], ["Hf", 0.5657, 0.9668, 0.8903], ["O", 0.1751, 0.8108, 0.9588], ["Hf", 0.1634, 0.1699, 0.6796], ["O", 0.5078, 0.9612, 0.6601], ["O", 0.467, 0.4969, 0.6609], ["O", 0.7019, 0.284, 0.8235], ["O", 0.0037, 0.0141, 0.6562], ["O", 0.266, 0.8491, 0.7664], ["O", 0.1518, 0.438, 0.7153], ["Hf", 0.844, 0.9443, 0.6874], ["O", 0.1741, 0.2329, 0.757], ["O", 0.8239, 0.1534, 0.957], ["O", 0.3189, 0.1537, 0.9603], ["O", 0.3693, 0.7069, 0.7166], ["O", 0.3716, 0.9513, 0.9065], ["O", 0.7578, 0.9937, 0.9009], ["O", 0.3175, 0.6657, 0.6627], ["O", 0.9906, 0.1605, 0.6992], ["O", 0.4535, 0.7665, 0.9107], ["Hf", 0.9044, 0.6169, 0.6905], ["O", 0.3448, 0.2077, 0.6582], ["O", 0.6673, 0.7928, 0.7519], ["O", 0.4146, 0.9832, 0.7102], ["O", 0.0373, 0.0544, 0.9602], ["O", 0.626, 0.2825, 0.9599], ["Ta", 0.0753, 0.5173, 0.8729], ["O", 0.3369, 0.4819, 0.7691], ["Hf", 0.7555, 0.0359, 0.7541], ["Ta", 0.6313, 0.0817, 0.8239], ["O", 0.8823, 0.5133, 0.7804], ["O", 0.1595, 0.6407, 0.908], ["O", 0.2883, 0.4073, 0.9035], ["O", 0.0629, 0.7314, 0.813], ["O", 0.9854, 0.4928, 0.6618], ["Hf", 0.4047, 0.5693, 0.931], ["O", 0.6466, 0.1711, 0.7412], ["O", 0.1155, 0.7103, 0.7066], ["O", 0.9271, 0.0243, 0.8545], ["O", 0.852, 0.6721, 0.9639], ["O", 0.3357, 0.1386, 0.7562], ["Hf", 0.1249, 0.0322, 0.7487], ["O", 0.2458, 0.6489, 0.852], ["O", 0.4466, 0.718, 0.8011], ["O", 0.703, 0.5103, 0.6733], ["O", 0.5605, 0.3781, 0.7769], ["Hf", 0.4363, 0.4024, 0.876], ["Ta", 0.2925, 0.8053, 0.6891], ["Hf", 0.3445, 0.5306, 0.6919], ["O", 0.489, 0.1026, 0.8005], ["Hf", 0.9786, 0.3378, 0.6867], ["O", 0.9437, 0.4514, 0.9615], ["Ta", 0.8176, 0.7541, 0.7509], ["Hf", 0.2091, 0.2193, 0.9329], ["O", 0.5565, 0.5719, 0.9016], ["Hf", 0.9341, 0.1908, 0.876], ["Hf", 0.4582, 0.6947, 0.7552]]}, "structure_after_r2scan": {"lattice_angstrom": [[9.567, 5.524, 0.0], [-9.567, 5.524, 0.0], [0.0, 0.0, 45.256]], "sites_fractional": [["Ga", 0.9947, 0.5018, 0.6211], ["Ga", 0.1585, 0.833, 0.6201], ["Ga", 0.9956, 0.9996, 0.6161], ["Ga", 0.164, 0.3382, 0.6195], ["Ga", 0.3268, 0.6678, 0.6208], ["Ga", 0.3332, 0.1681, 0.6181], ["Ga", 0.497, 0.5049, 0.6198], ["Ga", 0.6656, 0.8339, 0.6201], ["Ga", 0.4933, 0.9924, 0.6202], ["Ga", 0.6595, 0.3246, 0.6211], ["Ga", 0.8372, 0.6696, 0.6199], ["Ga", 0.8262, 0.1665, 0.6206], ["N", 0.161, 0.6664, 0.6061], ["N", 0.3321, 0.001, 0.6056], ["N", 0.1661, 0.1716, 0.6054], ["N", 0.3304, 0.5035, 0.6059], ["N", 0.4959, 0.828, 0.6058], ["N", 0.501, 0.3382, 0.6063], ["N", 0.6675, 0.6667, 0.6065], ["N", 0.829, 0.0035, 0.6051], ["N", 0.6597, 0.1616, 0.6059], ["N", 0.825, 0.4937, 0.6068], ["N", 0.0003, 0.8376, 0.6032], ["N", 0.9947, 0.3332, 0.6066], ["Ga", 0.1659, 0.6665, 0.563], ["Ga", 0.3334, 0.9998, 0.5627], ["Ga", 0.1669, 0.1678, 0.5623], ["Ga", 0.333, 0.5009, 0.5627], ["Ga", 0.4994, 0.8324, 0.5628], ["Ga", 0.5012, 0.3347, 0.5628], ["Ga", 0.6674, 0.6668, 0.5631], ["Ga", 0.8322, 0.0008, 0.5623], ["Ga", 0.6657, 0.166, 0.5628], ["Ga", 0.8321, 0.4988, 0.5633], ["Ga", 0.0007, 0.8336, 0.5614], ["Ga", 0.9989, 0.3333, 0.5631], ["N", 0.0, 0.5, 0.5484], ["N", 0.1667, 0.8333, 0.5484], ["N", 0.0, 0.0, 0.5484], ["N", 0.1667, 0.3333, 0.5484], ["N", 0.3333, 0.6667, 0.5484], ["N", 0.3333, 0.1667, 0.5484], ["N", 0.5, 0.5, 0.5484], ["N", 0.6667, 0.8333, 0.5484], ["N", 0.5, 0.0, 0.5484], ["N", 0.6667, 0.3333, 0.5484], ["N", 0.8333, 0.6667, 0.5484], ["N", 0.8333, 0.1667, 0.5484], ["Ga", 0.0, 0.5, 0.5052], ["Ga", 0.1667, 0.8333, 0.5052], ["Ga", 0.0, 0.0, 0.5052], ["Ga", 0.1667, 0.3333, 0.5052], ["Ga", 0.3333, 0.6667, 0.5052], ["Ga", 0.3333, 0.1667, 0.5052], ["Ga", 0.5, 0.5, 0.5052], ["Ga", 0.6667, 0.8333, 0.5052], ["Ga", 0.5, 0.0, 0.5052], ["Ga", 0.6667, 0.3333, 0.5052], ["Ga", 0.8333, 0.6667, 0.5052], ["Ga", 0.8333, 0.1667, 0.5052], ["N", 0.1667, 0.6667, 0.4911], ["N", 0.3333, 1.0, 0.4911], ["N", 0.1667, 0.1667, 0.4911], ["N", 0.3333, 0.5, 0.4911], ["N", 0.5, 0.8333, 0.4911], ["N", 0.5, 0.3333, 0.4911], ["N", 0.6667, 0.6667, 0.4911], ["N", 0.8333, 1.0, 0.4911], ["N", 0.6667, 0.1667, 0.4911], ["N", 0.8333, 0.5, 0.4911], ["N", 0.0, 0.8333, 0.4911], ["N", 1.0, 0.3333, 0.4911], ["Ga", 0.1667, 0.6667, 0.4478], ["Ga", 0.3333, 1.0, 0.4478], ["Ga", 0.1667, 0.1667, 0.4478], ["Ga", 0.3333, 0.5, 0.4478], ["Ga", 0.5, 0.8333, 0.4478], ["Ga", 0.5, 0.3333, 0.4478], ["Ga", 0.6667, 0.6667, 0.4478], ["Ga", 0.8333, 1.0, 0.4478], ["Ga", 0.6667, 0.1667, 0.4478], ["Ga", 0.8333, 0.5, 0.4478], ["Ga", 0.0, 0.8333, 0.4478], ["Ga", 1.0, 0.3333, 0.4478], ["N", 0.0, 0.5, 0.4337], ["N", 0.1667, 0.8333, 0.4337], ["N", 0.0, 0.0, 0.4337], ["N", 0.1667, 0.3333, 0.4337], ["N", 0.3333, 0.6667, 0.4337], ["N", 0.3333, 0.1667, 0.4337], ["N", 0.5, 0.5, 0.4337], ["N", 0.6667, 0.8333, 0.4337], ["N", 0.5, 0.0, 0.4337], ["N", 0.6667, 0.3333, 0.4337], ["N", 0.8333, 0.6667, 0.4337], ["N", 0.8333, 0.1667, 0.4337], ["Ga", 0.0, 0.5, 0.3904], ["Ga", 0.1667, 0.8333, 0.3904], ["Ga", 0.0, 0.0, 0.3904], ["Ga", 0.1667, 0.3333, 0.3904], ["Ga", 0.3333, 0.6667, 0.3904], ["Ga", 0.3333, 0.1667, 0.3904], ["Ga", 0.5, 0.5, 0.3904], ["Ga", 0.6667, 0.8333, 0.3904], ["Ga", 0.5, 0.0, 0.3904], ["Ga", 0.6667, 0.3333, 0.3904], ["Ga", 0.8333, 0.6667, 0.3904], ["Ga", 0.8333, 0.1667, 0.3904], ["N", 0.1667, 0.6667, 0.3763], ["N", 0.3333, 1.0, 0.3763], ["N", 0.1667, 0.1667, 0.3763], ["N", 0.3333, 0.5, 0.3763], ["N", 0.5, 0.8333, 0.3763], ["N", 0.5, 0.3333, 0.3763], ["N", 0.6667, 0.6667, 0.3763], ["N", 0.8333, 1.0, 0.3763], ["N", 0.6667, 0.1667, 0.3763], ["N", 0.8333, 0.5, 0.3763], ["N", 0.0, 0.8333, 0.3763], ["N", 1.0, 0.3333, 0.3763], ["H", 0.3333, 1.0, 0.3537], ["H", 0.1667, 0.1667, 0.3537], ["H", 0.3333, 0.5, 0.3537], ["H", 0.5, 0.8333, 0.3537], ["H", 0.6667, 0.6667, 0.3537], ["H", 0.6667, 0.1667, 0.3537], ["H", 0.8333, 0.5, 0.3537], ["H", 0.0, 0.8333, 0.3537], ["H", 1.0, 0.3333, 0.3537], ["Ga", 0.9952, 0.4947, 0.9993], ["Ga", 0.1674, 0.8305, 0.9993], ["Ga", 0.0099, 0.0056, 0.0011], ["Ga", 0.1772, 0.339, 0.9995], ["Ga", 0.3335, 0.6659, 0.0015], ["Ga", 0.3336, 0.1638, 0.0014], ["Ga", 0.5079, 0.5043, 0.9999], ["Ga", 0.6718, 0.8312, 0.0], ["Ga", 0.4987, 0.9946, 0.9991], ["Ga", 0.6644, 0.3275, 0.0], ["Ga", 0.8379, 0.6665, 0.003], ["Ga", 0.8365, 0.1668, 0.9986], ["N", 0.1639, 0.662, 0.0138], ["N", 0.3337, 0.9967, 0.0144], ["N", 0.173, 0.1724, 0.0151], ["N", 0.3409, 0.5038, 0.0144], ["N", 0.5034, 0.8318, 0.0137], ["N", 0.5008, 0.3338, 0.0136], ["N", 0.6703, 0.667, 0.0154], ["N", 0.8385, 0.0012, 0.0138], ["N", 0.6674, 0.1616, 0.0136], ["N", 0.8299, 0.4936, 0.0152], ["N", 0.0069, 0.8375, 0.0145], ["N", 0.0058, 0.3314, 0.0131], ["Ga", 0.1656, 0.6658, 0.0571], ["Ga", 0.3333, 0.9992, 0.0573], ["Ga", 0.1675, 0.1679, 0.0577], ["Ga", 0.3344, 0.5002, 0.0574], ["Ga", 0.501, 0.8337, 0.0571], ["Ga", 0.5005, 0.3339, 0.0571], ["Ga", 0.6667, 0.6668, 0.0578], ["Ga", 0.8339, 0.0005, 0.0569], ["Ga", 0.6668, 0.1657, 0.0569], ["Ga", 0.8327, 0.4985, 0.0576], ["Ga", 0.0016, 0.8345, 0.0575], ["Ga", 0.0008, 0.3328, 0.0566], ["N", 0.0, 0.5, 0.0715], ["N", 0.1667, 0.8333, 0.0715], ["N", 0.0, 0.0, 0.0715], ["N", 0.1667, 0.3333, 0.0715], ["N", 0.3333, 0.6667, 0.0715], ["N", 0.3333, 0.1667, 0.0715], ["N", 0.5, 0.5, 0.0715], ["N", 0.6667, 0.8333, 0.0715], ["N", 0.5, 0.0, 0.0715], ["N", 0.6667, 0.3333, 0.0715], ["N", 0.8333, 0.6667, 0.0715], ["N", 0.8333, 0.1667, 0.0715], ["Ga", 0.0, 0.5, 0.1148], ["Ga", 0.1667, 0.8333, 0.1148], ["Ga", 0.0, 0.0, 0.1148], ["Ga", 0.1667, 0.3333, 0.1148], ["Ga", 0.3333, 0.6667, 0.1148], ["Ga", 0.3333, 0.1667, 0.1148], ["Ga", 0.5, 0.5, 0.1148], ["Ga", 0.6667, 0.8333, 0.1148], ["Ga", 0.5, 0.0, 0.1148], ["Ga", 0.6667, 0.3333, 0.1148], ["Ga", 0.8333, 0.6667, 0.1148], ["Ga", 0.8333, 0.1667, 0.1148], ["N", 0.1667, 0.6667, 0.1289], ["N", 0.3333, 1.0, 0.1289], ["N", 0.1667, 0.1667, 0.1289], ["N", 0.3333, 0.5, 0.1289], ["N", 0.5, 0.8333, 0.1289], ["N", 0.5, 0.3333, 0.1289], ["N", 0.6667, 0.6667, 0.1289], ["N", 0.8333, 1.0, 0.1289], ["N", 0.6667, 0.1667, 0.1289], ["N", 0.8333, 0.5, 0.1289], ["N", 0.0, 0.8333, 0.1289], ["N", 1.0, 0.3333, 0.1289], ["Ga", 0.1667, 0.6667, 0.1722], ["Ga", 0.3333, 1.0, 0.1722], ["Ga", 0.1667, 0.1667, 0.1722], ["Ga", 0.3333, 0.5, 0.1722], ["Ga", 0.5, 0.8333, 0.1722], ["Ga", 0.5, 0.3333, 0.1722], ["Ga", 0.6667, 0.6667, 0.1722], ["Ga", 0.8333, 1.0, 0.1722], ["Ga", 0.6667, 0.1667, 0.1722], ["Ga", 0.8333, 0.5, 0.1722], ["Ga", 0.0, 0.8333, 0.1722], ["Ga", 1.0, 0.3333, 0.1722], ["N", 0.0, 0.5, 0.1863], ["N", 0.1667, 0.8333, 0.1863], ["N", 0.0, 0.0, 0.1863], ["N", 0.1667, 0.3333, 0.1863], ["N", 0.3333, 0.6667, 0.1863], ["N", 0.3333, 0.1667, 0.1863], ["N", 0.5, 0.5, 0.1863], ["N", 0.6667, 0.8333, 0.1863], ["N", 0.5, 0.0, 0.1863], ["N", 0.6667, 0.3333, 0.1863], ["N", 0.8333, 0.6667, 0.1863], ["N", 0.8333, 0.1667, 0.1863], ["Ga", 0.0, 0.5, 0.2296], ["Ga", 0.1667, 0.8333, 0.2296], ["Ga", 0.0, 0.0, 0.2296], ["Ga", 0.1667, 0.3333, 0.2296], ["Ga", 0.3333, 0.6667, 0.2296], ["Ga", 0.3333, 0.1667, 0.2296], ["Ga", 0.5, 0.5, 0.2296], ["Ga", 0.6667, 0.8333, 0.2296], ["Ga", 0.5, 0.0, 0.2296], ["Ga", 0.6667, 0.3333, 0.2296], ["Ga", 0.8333, 0.6667, 0.2296], ["Ga", 0.8333, 0.1667, 0.2296], ["N", 0.1667, 0.6667, 0.2437], ["N", 0.3333, 1.0, 0.2437], ["N", 0.1667, 0.1667, 0.2437], ["N", 0.3333, 0.5, 0.2437], ["N", 0.5, 0.8333, 0.2437], ["N", 0.5, 0.3333, 0.2437], ["N", 0.6667, 0.6667, 0.2437], ["N", 0.8333, 1.0, 0.2437], ["N", 0.6667, 0.1667, 0.2437], ["N", 0.8333, 0.5, 0.2437], ["N", 0.0, 0.8333, 0.2437], ["N", 1.0, 0.3333, 0.2437], ["H", 0.3333, 1.0, 0.2662], ["H", 0.1667, 0.1667, 0.2662], ["H", 0.3333, 0.5, 0.2662], ["H", 0.5, 0.8333, 0.2662], ["H", 0.6667, 0.6667, 0.2662], ["H", 0.6667, 0.1667, 0.2662], ["H", 0.8333, 0.5, 0.2662], ["H", 0.0, 0.8333, 0.2662], ["H", 1.0, 0.3333, 0.2662], ["O", 0.8054, 0.1813, 0.6624], ["O", 0.7324, 0.0307, 0.7996], ["O", 0.71, 0.9997, 0.7092], ["O", 0.1579, 0.3497, 0.6615], ["O", 0.617, 0.7928, 0.8597], ["O", 0.5275, 0.9056, 0.7598], ["Ta", 0.5172, 0.3584, 0.6806], ["Hf", 0.4641, 0.1279, 0.9341], ["O", 0.7308, 0.1101, 0.8594], ["Hf", 0.3905, 0.3487, 0.7484], ["O", 0.86, 0.4012, 0.7121], ["O", 0.7009, 0.8346, 0.96], ["Hf", 0.854, 0.996, 0.94], ["O", 0.1383, 0.0207, 0.7087], ["O", 0.6306, 0.1481, 0.9102], ["O", 0.0109, 0.8087, 0.7572], ["O", 0.5927, 0.2464, 0.6622], ["Hf", 0.7286, 0.6146, 0.9312], ["O", 0.6426, 0.462, 0.8371], ["Ta", 0.802, 0.843, 0.8711], ["O", 0.3259, 0.3227, 0.7042], ["O", 0.4089, 0.5174, 0.8478], ["O", 0.84, 0.8079, 0.9104], ["Hf", 0.8063, 0.3331, 0.9329], ["O", 0.7615, 0.4712, 0.915], ["Hf", 0.8476, 0.5896, 0.8228], ["O", 0.0681, 0.3485, 0.8539], ["O", 0.3312, 0.6604, 0.9597], ["O", 0.6983, 0.8407, 0.6592], ["O", 0.4806, 0.914, 0.8479], ["Hf", 0.7438, 0.3816, 0.7477], ["O", 0.5358, 0.5346, 0.9583], ["O", 0.7773, 0.571, 0.734], ["O", 0.9045, 0.9677, 0.7518], ["O", 0.379, 0.2263, 0.9071], ["O", 0.9424, 0.5288, 0.8546], ["O", 0.8476, 0.729, 0.8508], ["O", 0.8561, 0.7839, 0.7065], ["O", 0.2386, 0.3676, 0.9592], ["O", 0.153, 0.5637, 0.7713], ["Ta", 0.4274, 0.6912, 0.841], ["Hf", 0.4361, 0.0219, 0.756], ["O", 0.2224, 0.8554, 0.6581], ["O", 0.3932, 0.2449, 0.8424], ["O", 0.4773, 0.5518, 0.7252], ["Ta", 0.2895, 0.7792, 0.9328], ["O", 0.9414, 0.3453, 0.9002], ["Hf", 0.1087, 0.3725, 0.7578], ["O", 0.9342, 0.7112, 0.6542], ["O", 0.0304, 0.1398, 0.9094], ["O", 0.5506, 0.3296, 0.7201], ["O", 0.9052, 0.2381, 0.7579], ["O", 0.7834, 0.6802, 0.7906], ["Hf", 0.614, 0.0956, 0.6889], ["Ta", 0.5383, 0.2938, 0.816], ["O", 0.4561, 0.9667, 0.959], ["Ta", 0.0858, 0.6899, 0.7746], ["Hf", 0.5657, 0.9578, 0.8905], ["O", 0.1752, 0.8047, 0.9587], ["Hf", 0.1584, 0.1656, 0.6807], ["O", 0.5036, 0.9571, 0.6601], ["O", 0.4627, 0.4913, 0.6611], ["O", 0.6969, 0.2696, 0.8239], ["O", 0.0007, 0.0116, 0.6565], ["O", 0.2568, 0.8485, 0.7654], ["O", 0.1462, 0.4309, 0.7156], ["Hf", 0.8407, 0.9388, 0.6878], ["O", 0.1676, 0.2256, 0.7561], ["O", 0.826, 0.1491, 0.9571], ["O", 0.32, 0.1474, 0.9605], ["O", 0.3619, 0.7, 0.7166], ["O", 0.3718, 0.9422, 0.9068], ["O", 0.7592, 0.9866, 0.9011], ["O", 0.313, 0.6608, 0.6627], ["O", 0.9842, 0.1559, 0.6993], ["O", 0.4533, 0.7571, 0.9108], ["Hf", 0.8975, 0.6165, 0.6913], ["O", 0.3383, 0.2013, 0.6583], ["O", 0.6581, 0.7842, 0.7528], ["O", 0.4088, 0.976, 0.7101], ["O", 0.0375, 0.0489, 0.9606], ["O", 0.6262, 0.276, 0.9599], ["Ta", 0.0734, 0.5057, 0.8734], ["O", 0.3305, 0.4719, 0.7698], ["Hf", 0.7492, 0.028, 0.7541], ["Ta", 0.6259, 0.0683, 0.824], ["O", 0.8802, 0.5047, 0.78], ["O", 0.1594, 0.6302, 0.9085], ["O", 0.2884, 0.3983, 0.9035], ["O", 0.0606, 0.7217, 0.8124], ["O", 0.9837, 0.4889, 0.6616], ["Hf", 0.4051, 0.5608, 0.9313], ["O", 0.6409, 0.1636, 0.7406], ["O", 0.109, 0.7056, 0.7075], ["O", 0.9281, 0.0127, 0.8548], ["O", 0.8494, 0.6664, 0.9639], ["O", 0.3296, 0.1318, 0.7565], ["Hf", 0.1184, 0.0236, 0.7498], ["O", 0.2436, 0.6367, 0.8526], ["O", 0.4429, 0.7101, 0.8016], ["O", 0.6978, 0.5026, 0.6738], ["O", 0.5553, 0.3679, 0.7771], ["Hf", 0.4345, 0.3924, 0.8761], ["Ta", 0.286, 0.7985, 0.6894], ["Hf", 0.3384, 0.5248, 0.6921], ["O", 0.4839, 0.0913, 0.8006], ["Hf", 0.9739, 0.3347, 0.6869], ["O", 0.9437, 0.4479, 0.9614], ["Ta", 0.808, 0.7456, 0.752], ["Hf", 0.2093, 0.2113, 0.933], ["O", 0.5562, 0.5608, 0.9017], ["Hf", 0.9328, 0.1788, 0.8759], ["Hf", 0.4487, 0.6861, 0.7556]]}, "definitions": "The barrier for holes is the channel's valence edge less the insulator's, and that for electrons is the insulator's conduction edge less the channel's. By our own rule, the glass's valence edge passes over one filled level for every 20 anions, which in oxides usually puts it 0.2 to 0.7 eV under the highest, and with nitrogen can put it further. Its conduction edge passes over up to as many empty levels that are spread over fewer than ten atoms.", "run_times": ["r²SCAN and HSE06 on the channel's crystal (4 atoms): 11 s on 16 vCPUs (Intel Xeon).", "melt, quench and vibrations of the glass with PET-MAD, 6 runs (104 atoms): 1,465 to 3,469 s each on 4 vCPUs (AMD EPYC, Intel Xeon).", "r²SCAN relaxation of the glass in the DFT code, 6 runs (104 atoms): 164 to 480 s each on 16 vCPUs (AMD EPYC).", "levels of the glass in the DFT code, once with HSE06 and twice with dielectric-dependent PBE0, 6 runs (104 atoms): 425 to 805 s each on 16 vCPUs (AMD EPYC, Intel Xeon).", "melt and quench of the insulator on the channel with PET-MAD, 10 runs (281 atoms): 638 to 2,534 s each on 16 vCPUs (AMD EPYC, Intel Xeon).", "r²SCAN relaxation of the stack in the DFT code, 10 runs (371 atoms): 444 to 1,851 s each on 16 vCPUs (AMD EPYC, Intel Xeon)."]}